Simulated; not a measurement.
{"formula": "Ce6Mg23C", "space_group": "Fm-3m", "property": "magnetic moments under pressure", "method": {"name": "r²SCAN, from cells of slightly less and more volume with the shape and atoms relaxed, at 0 K", "program": "dft", "known_error": "In our tests of r²SCAN on three strongly magnetic metals, the net moment's fall with pressure was within 12% of the measured one in two of them, but three times too small in YFe₂, and in 29 crystals whose d ln m/d ln V was 1 or more, another meta-GGA found no magnetic order in half, and typically differed by a factor of two in the rest."}, "notes": ["The remaining notes are on the crystal's structure and ground state.", "r²SCAN leaves the 4f electron of trivalent Ce at the Fermi level, which can make an insulator a metal. A partly filled 4f shell has several states in r²SCAN, and a calculation can end in one that is up to 0.1 eV per atom above the lowest.", "r²SCAN can give a metal moments that are too large, or that the real one lacks, and can choose the wrong order."], "caution": "Some of these results are doubtful; see the notes after them.", "structure": {"cell": {"a": 14.461}, "sites": [["Ce", "24e", 0.3184, 0, 0], ["Mg", "4a", 0, 0, 0], ["Mg", "24d", 0, 0.25, 0.25], ["Mg", "32f", 0.1205, 0.1205, 0.1205], ["Mg", "32f", 0.3272, 0.3272, 0.3272], ["C", "4b", 0.5, 0.5, 0.5]], "relaxed_in": "r²SCAN", "starting_structure": "a measured one from the Crystallography Open Database"}, "values": {"log_moment_slope_with_log_volume": 0.73, "hydrostatic_bulk_modulus_GPa": 38.6}, "ground_state": {"method": "r²SCAN", "program": "dft", "energy_above_hull_meV_per_atom": 0, "magnetic_order": "ferromagnetic", "kind_of_order_is_decided_in_this_method": false}, "notes_on_the_results": {"notes": ["With 2% less and more volume (steps of 0.02 in ln V), and the shape and atoms relaxed, in the same magnetic order, the pressure changes by +0.80 and −0.74 GPa, which is a bulk modulus of 38.6 GPa.", "The integral of the spin density's size, which is 0.26 μB per atom, changes by −1.49% when squeezed and by +1.42% when stretched, so d ln m/d ln V is 0.73. The net moment changes by −0.124 and +0.114 μB per formula unit.", "Its elastic constants didn't settle whether the structure is mechanically stable, and these results are for it with its symmetry kept.", "The remaining notes are on the crystal's structure and ground state.", "The magnetic order is undecided, since the lowest states are too close to rank with confidence."]}, "run_times": {"this_property": ["r²SCAN relaxation in a fixed cell, 3 runs (30 atoms, 5×5×5 k-mesh, spin-polarised): from 2.2 min (4 steps) to 2.8 min (3 steps) on 16 vCPUs, summing to 7.7 min."]}}